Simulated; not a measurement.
{"material": "amorphous Ge₀.₈Al₀.₂O₁.₉ on 4H-SiC", "family": "amorphous insulators on GaN and silicon carbide", "design": {"channel": "4H-SiC", "host": "Ge", "guest": "Al", "share": 0.2, "nitrogen": 0}, "what": "one periodic stack of amorphous Ge₀.₈Al₀.₂O₁.₉ and 4H-SiC(0001), with two interfaces", "formula": "Al8C120Ge32H24O88Si120", "method": "Quenched from the melt with the learned potential PET-MAD, and partly relaxed in r²SCAN with the channel's inner planes held. The barriers use this stack's line-up, HSE06 edges for the channel, and dielectric-dependent PBE0 edges for the vibrating glass. The channel is two mirrored halves, whose backs are capped with hydrogen and face each other across a gap.", "check_against_measurements": {"summary": "Barriers for holes were compared with 18 photoemission values from three groups, mostly of simple oxides on GaN. A change of insulator within one group's values was 0.63 eV off, against 1.03 eV for predicting no change, but among the metal oxides alone it was hardly better than predicting no change. Barriers for electrons failed the same check (1.6 eV off, no better than no change), and oxynitrides, the interface's own dipole and the other properties are unchecked.", "properties": {"barrier for holes": {"bar": "missed, with an error in a change of 0.63 eV, where 0.5 was allowed and predicting no change gives 1.03", "least_change_taken_as_resolved": "0.65 eV"}}, "failed": {"barrier for electrons": "an error in a change of 1.63 eV, against a bar of 0.50 and 1.60 for predicting no change"}}, "known_limit": "Against 12 measured cases on GaN and SiC, ten of this method's conduction edges were within about 0.8 eV, as often high as low. MgO's was about 3 eV too low, and that of an oxide of Al and Ti 1.5 eV too high. So a change in the barrier for electrons between insulators was no better than predicting none.", "caveats": ["By our own rule, a cell is partly crystallised if its cations' strongest Bragg peak is over half a perfect crystal's. Glassy ones have 0.15 to 0.4 of it, and some lie between.", "The hybrid's gaps of these glasses can miss those of real films by about 2 eV either way. Silica's is 9.9 eV against a measured 8.9 (Afanas'ev and Stesmans, 2000), and MgO's barriers on GaN are 2.3 eV for holes and 0.1 for electrons, against a measured 1.2 and 2.8 (Supardan and colleagues, 2019)."], "quench_ps": 13.8, "partly_crystallised": false, "strongest_bragg_peak_of_the_cations": 0.27, "barriers_ev": {"electrons": -0.063, "holes": 3.483}, "r2scan_gap_at_one_k_point_ev": 1.717, "largest_force_left_ev_angstrom": 0.062, "structure_from_learned_potential": {"lattice_angstrom": [[9.228, 5.328, 0.0], [-9.228, 5.328, 0.0], [0.0, 0.0, 47.216]], "sites_fractional": [["Si", 0.006, 0.5056, 0.5798], ["Si", 0.1683, 0.8376, 0.5805], ["Si", 0.0023, 0.0024, 0.5803], ["Si", 0.1622, 0.3334, 0.5787], ["Si", 0.3361, 0.6758, 0.5803], ["Si", 0.332, 0.1782, 0.5826], ["Si", 0.5047, 0.5035, 0.5819], ["Si", 0.6684, 0.8425, 0.5812], ["Si", 0.4992, 0.0039, 0.5794], ["Si", 0.672, 0.334, 0.5802], ["Si", 0.8308, 0.6655, 0.5815], ["Si", 0.8314, 0.1659, 0.5803], ["C", 0.1695, 0.6718, 0.5662], ["C", 0.333, 0.0079, 0.5677], ["C", 0.1655, 0.1692, 0.5663], ["C", 0.3357, 0.5038, 0.5688], ["C", 0.5019, 0.8381, 0.5663], ["C", 0.5049, 0.3382, 0.568], ["C", 0.6668, 0.6716, 0.5684], ["C", 0.8359, 0.0029, 0.5669], ["C", 0.6671, 0.1672, 0.5665], ["C", 0.8366, 0.5027, 0.5672], ["C", 0.9988, 0.8327, 0.568], ["C", 0.997, 0.3346, 0.5666], ["Si", 0.1672, 0.6678, 0.5269], ["Si", 0.3331, 0.0019, 0.5276], ["Si", 0.1664, 0.1666, 0.527], ["Si", 0.3344, 0.5009, 0.5277], ["Si", 0.5003, 0.8339, 0.5269], ["Si", 0.5007, 0.334, 0.5277], ["Si", 0.6664, 0.6674, 0.5278], ["Si", 0.8338, 0.0005, 0.5272], ["Si", 0.6665, 0.1666, 0.5269], ["Si", 0.8339, 0.5007, 0.5273], ["Si", 0.9996, 0.8328, 0.5276], ["Si", 0.999, 0.3331, 0.5269], ["C", 0.1667, 0.5, 0.5139], ["C", 0.3333, 0.8333, 0.5139], ["C", 0.1667, 1.0, 0.5139], ["C", 0.3333, 0.3333, 0.5139], ["C", 0.5, 0.6667, 0.5139], ["C", 0.5, 0.1667, 0.5139], ["C", 0.6667, 0.5, 0.5139], ["C", 0.8333, 0.8333, 0.5139], ["C", 0.6667, 1.0, 0.5139], ["C", 0.8333, 0.3333, 0.5139], ["C", 0.0, 0.6667, 0.5139], ["C", 0.0, 0.1667, 0.5139], ["Si", 0.1667, 0.5, 0.4737], ["Si", 0.3333, 0.8333, 0.4737], ["Si", 0.1667, 1.0, 0.4737], ["Si", 0.3333, 0.3333, 0.4737], ["Si", 0.5, 0.6667, 0.4737], ["Si", 0.5, 0.1667, 0.4737], ["Si", 0.6667, 0.5, 0.4737], ["Si", 0.8333, 0.8333, 0.4737], ["Si", 0.6667, 1.0, 0.4737], ["Si", 0.8333, 0.3333, 0.4737], ["Si", 0.0, 0.6667, 0.4737], ["Si", 0.0, 0.1667, 0.4737], ["C", 0.1667, 0.6667, 0.4604], ["C", 0.3333, 0.0, 0.4604], ["C", 0.1667, 0.1667, 0.4604], ["C", 0.3333, 0.5, 0.4604], ["C", 0.5, 0.8333, 0.4604], ["C", 0.5, 0.3333, 0.4604], ["C", 0.6667, 0.6667, 0.4604], ["C", 0.8333, 0.0, 0.4604], ["C", 0.6667, 0.1667, 0.4604], ["C", 0.8333, 0.5, 0.4604], ["C", 0.0, 0.8333, 0.4604], ["C", 0.0, 0.3333, 0.4604], ["Si", 0.1667, 0.6667, 0.4204], ["Si", 0.3333, 0.0, 0.4204], ["Si", 0.1667, 0.1667, 0.4204], ["Si", 0.3333, 0.5, 0.4204], ["Si", 0.5, 0.8333, 0.4204], ["Si", 0.5, 0.3333, 0.4204], ["Si", 0.6667, 0.6667, 0.4204], ["Si", 0.8333, 0.0, 0.4204], ["Si", 0.6667, 0.1667, 0.4204], ["Si", 0.8333, 0.5, 0.4204], ["Si", 0.0, 0.8333, 0.4204], ["Si", 0.0, 0.3333, 0.4204], ["C", 1.0, 0.5, 0.4072], ["C", 0.1667, 0.8333, 0.4072], ["C", 0.0, 0.0, 0.4072], ["C", 0.1667, 0.3333, 0.4072], ["C", 0.3333, 0.6667, 0.4072], ["C", 0.3333, 0.1667, 0.4072], ["C", 0.5, 0.5, 0.4072], ["C", 0.6667, 0.8333, 0.4072], ["C", 0.5, 1.0, 0.4072], ["C", 0.6667, 0.3333, 0.4072], ["C", 0.8333, 0.6667, 0.4072], ["C", 0.8333, 0.1667, 0.4072], ["Si", 1.0, 0.5, 0.3671], ["Si", 0.1667, 0.8333, 0.3671], ["Si", 0.0, 0.0, 0.3671], ["Si", 0.1667, 0.3333, 0.3671], ["Si", 0.3333, 0.6667, 0.3671], ["Si", 0.3333, 0.1667, 0.3671], ["Si", 0.5, 0.5, 0.3671], ["Si", 0.6667, 0.8333, 0.3671], ["Si", 0.5, 1.0, 0.3671], ["Si", 0.6667, 0.3333, 0.3671], ["Si", 0.8333, 0.6667, 0.3671], ["Si", 0.8333, 0.1667, 0.3671], ["C", 0.1667, 0.6667, 0.3537], ["C", 0.3333, 0.0, 0.3537], ["C", 0.1667, 0.1667, 0.3537], ["C", 0.3333, 0.5, 0.3537], ["C", 0.5, 0.8333, 0.3537], ["C", 0.5, 0.3333, 0.3537], ["C", 0.6667, 0.6667, 0.3537], ["C", 0.8333, 0.0, 0.3537], ["C", 0.6667, 0.1667, 0.3537], ["C", 0.8333, 0.5, 0.3537], ["C", 0.0, 0.8333, 0.3537], ["C", 0.0, 0.3333, 0.3537], ["H", 0.1667, 0.6667, 0.3311], ["H", 0.3333, 0.0, 0.3311], ["H", 0.1667, 0.1667, 0.3311], ["H", 0.3333, 0.5, 0.3311], ["H", 0.5, 0.8333, 0.3311], ["H", 0.5, 0.3333, 0.3311], ["H", 0.6667, 0.6667, 0.3311], ["H", 0.8333, 0.0, 0.3311], ["H", 0.6667, 0.1667, 0.3311], ["H", 0.8333, 0.5, 0.3311], ["H", 0.0, 0.8333, 0.3311], ["H", 0.0, 0.3333, 0.3311], ["Si", 0.0008, 0.5063, 0.0011], ["Si", 0.1656, 0.8369, 1.0], ["Si", 0.002, 0.0028, 0.9993], ["Si", 0.1649, 0.3408, 0.0003], ["Si", 0.3332, 0.667, 0.0001], ["Si", 0.3347, 0.1753, 0.9991], ["Si", 0.4983, 0.4997, 0.001], ["Si", 0.6683, 0.8371, 0.9988], ["Si", 0.5033, 0.006, 0.9991], ["Si", 0.6683, 0.3357, 0.0015], ["Si", 0.8361, 0.6699, 0.0024], ["Si", 0.8334, 0.1705, 0.0005], ["C", 0.1688, 0.672, 0.0135], ["C", 0.3341, 0.0054, 0.0115], ["C", 0.1675, 0.1727, 0.0125], ["C", 0.3334, 0.5026, 0.0142], ["C", 0.5004, 0.8366, 0.012], ["C", 0.5009, 0.3352, 0.0138], ["C", 0.6661, 0.6692, 0.0127], ["C", 0.8348, 0.0029, 0.0125], ["C", 0.6669, 0.1684, 0.0143], ["C", 0.8335, 0.5018, 0.0146], ["C", 0.0021, 0.8379, 0.0145], ["C", 0.9987, 0.3377, 0.0136], ["Si", 0.1671, 0.6678, 0.0534], ["Si", 0.3335, 0.0011, 0.0527], ["Si", 0.1669, 0.1677, 0.0529], ["Si", 0.3332, 0.5003, 0.0536], ["Si", 0.5002, 0.8341, 0.0527], ["Si", 0.4997, 0.3332, 0.0536], ["Si", 0.6663, 0.6675, 0.0531], ["Si", 0.8336, 0.0003, 0.0529], ["Si", 0.6666, 0.1666, 0.0537], ["Si", 0.8335, 0.5, 0.054], ["Si", 0.0007, 0.8344, 0.0537], ["Si", 0.9996, 0.3339, 0.0534], ["C", 0.1667, 0.5, 0.0665], ["C", 0.3333, 0.8333, 0.0665], ["C", 0.1667, 1.0, 0.0665], ["C", 0.3333, 0.3333, 0.0665], ["C", 0.5, 0.6667, 0.0665], ["C", 0.5, 0.1667, 0.0665], ["C", 0.6667, 0.5, 0.0665], ["C", 0.8333, 0.8333, 0.0665], ["C", 0.6667, 1.0, 0.0665], ["C", 0.8333, 0.3333, 0.0665], ["C", 0.0, 0.6667, 0.0665], ["C", 0.0, 0.1667, 0.0665], ["Si", 0.1667, 0.5, 0.1067], ["Si", 0.3333, 0.8333, 0.1067], ["Si", 0.1667, 1.0, 0.1067], ["Si", 0.3333, 0.3333, 0.1067], ["Si", 0.5, 0.6667, 0.1067], ["Si", 0.5, 0.1667, 0.1067], ["Si", 0.6667, 0.5, 0.1067], ["Si", 0.8333, 0.8333, 0.1067], ["Si", 0.6667, 1.0, 0.1067], ["Si", 0.8333, 0.3333, 0.1067], ["Si", 0.0, 0.6667, 0.1067], ["Si", 0.0, 0.1667, 0.1067], ["C", 0.1667, 0.6667, 0.12], ["C", 0.3333, 0.0, 0.12], ["C", 0.1667, 0.1667, 0.12], ["C", 0.3333, 0.5, 0.12], ["C", 0.5, 0.8333, 0.12], ["C", 0.5, 0.3333, 0.12], ["C", 0.6667, 0.6667, 0.12], ["C", 0.8333, 0.0, 0.12], ["C", 0.6667, 0.1667, 0.12], ["C", 0.8333, 0.5, 0.12], ["C", 0.0, 0.8333, 0.12], ["C", 0.0, 0.3333, 0.12], ["Si", 0.1667, 0.6667, 0.16], ["Si", 0.3333, 0.0, 0.16], ["Si", 0.1667, 0.1667, 0.16], ["Si", 0.3333, 0.5, 0.16], ["Si", 0.5, 0.8333, 0.16], ["Si", 0.5, 0.3333, 0.16], ["Si", 0.6667, 0.6667, 0.16], ["Si", 0.8333, 0.0, 0.16], ["Si", 0.6667, 0.1667, 0.16], ["Si", 0.8333, 0.5, 0.16], ["Si", 0.0, 0.8333, 0.16], ["Si", 0.0, 0.3333, 0.16], ["C", 1.0, 0.5, 0.1732], ["C", 0.1667, 0.8333, 0.1732], ["C", 0.0, 0.0, 0.1732], ["C", 0.1667, 0.3333, 0.1732], ["C", 0.3333, 0.6667, 0.1732], ["C", 0.3333, 0.1667, 0.1732], ["C", 0.5, 0.5, 0.1732], ["C", 0.6667, 0.8333, 0.1732], ["C", 0.5, 1.0, 0.1732], ["C", 0.6667, 0.3333, 0.1732], ["C", 0.8333, 0.6667, 0.1732], ["C", 0.8333, 0.1667, 0.1732], ["Si", 1.0, 0.5, 0.2133], ["Si", 0.1667, 0.8333, 0.2133], ["Si", 0.0, 0.0, 0.2133], ["Si", 0.1667, 0.3333, 0.2133], ["Si", 0.3333, 0.6667, 0.2133], ["Si", 0.3333, 0.1667, 0.2133], ["Si", 0.5, 0.5, 0.2133], ["Si", 0.6667, 0.8333, 0.2133], ["Si", 0.5, 1.0, 0.2133], ["Si", 0.6667, 0.3333, 0.2133], ["Si", 0.8333, 0.6667, 0.2133], ["Si", 0.8333, 0.1667, 0.2133], ["C", 0.1667, 0.6667, 0.2267], ["C", 0.3333, 0.0, 0.2267], ["C", 0.1667, 0.1667, 0.2267], ["C", 0.3333, 0.5, 0.2267], ["C", 0.5, 0.8333, 0.2267], ["C", 0.5, 0.3333, 0.2267], ["C", 0.6667, 0.6667, 0.2267], ["C", 0.8333, 0.0, 0.2267], ["C", 0.6667, 0.1667, 0.2267], ["C", 0.8333, 0.5, 0.2267], ["C", 0.0, 0.8333, 0.2267], ["C", 0.0, 0.3333, 0.2267], ["H", 0.1667, 0.6667, 0.2493], ["H", 0.3333, 0.0, 0.2493], ["H", 0.1667, 0.1667, 0.2493], ["H", 0.3333, 0.5, 0.2493], ["H", 0.5, 0.8333, 0.2493], ["H", 0.5, 0.3333, 0.2493], ["H", 0.6667, 0.6667, 0.2493], ["H", 0.8333, 0.0, 0.2493], ["H", 0.6667, 0.1667, 0.2493], ["H", 0.8333, 0.5, 0.2493], ["H", 0.0, 0.8333, 0.2493], ["H", 0.0, 0.3333, 0.2493], ["O", 0.9166, 0.4499, 0.7259], ["O", 0.7884, 0.8711, 0.7085], ["O", 0.3332, 0.1857, 0.9634], ["O", 0.592, 0.8899, 0.668], ["O", 0.8551, 0.514, 0.9204], ["O", 0.6812, 0.6432, 0.9297], ["Ge", 0.7602, 0.3803, 0.7477], ["O", 0.3034, 0.2369, 0.8639], ["O", 0.4942, 0.9959, 0.6142], ["Ge", 0.7826, 0.6254, 0.7886], ["Al", 0.85, 0.9883, 0.8724], ["O", 0.1403, 0.9897, 0.6697], ["Al", 0.3383, 0.862, 0.8409], ["O", 0.4969, 0.646, 0.7048], ["O", 0.7639, 0.7145, 0.759], ["O", 0.3856, 0.75, 0.7494], ["Ge", 0.0997, 0.4367, 0.6385], ["O", 0.9937, 0.9236, 0.873], ["O", 0.8047, 0.9389, 0.8363], ["O", 0.476, 0.7197, 0.918], ["Ge", 0.4811, 0.7942, 0.8851], ["O", 0.7104, 0.2216, 0.915], ["O", 0.6112, 0.366, 0.731], ["Al", 0.9735, 0.264, 0.8539], ["O", 0.6636, 0.139, 0.6595], ["O", 0.5296, 0.7554, 0.8004], ["O", 0.5335, 0.3541, 0.9157], ["O", 0.8205, 0.1598, 0.6151], ["O", 0.7684, 0.9239, 0.9057], ["Ge", 0.3252, 0.8355, 0.7719], ["O", 0.1509, 0.8352, 0.9646], ["O", 0.0354, 0.4357, 0.8651], ["O", 0.1574, 0.3578, 0.9659], ["O", 0.3208, 0.2114, 0.6153], ["O", 0.7488, 0.222, 0.7609], ["Ge", 0.8217, 0.8839, 0.7443], ["O", 0.103, 0.4551, 0.7718], ["O", 0.4393, 0.2459, 0.8135], ["O", 0.7922, 0.1386, 0.8661], ["O", 0.8135, 0.6458, 0.6158], ["O", 0.016, 0.257, 0.8192], ["Ge", 0.0487, 0.4105, 0.7357], ["O", 0.2028, 0.0878, 0.9155], ["Ge", 0.6422, 0.7759, 0.6858], ["Ge", 0.6585, 0.7909, 0.9296], ["O", 0.1503, 0.3316, 0.6133], ["O", 0.3499, 0.8872, 0.6658], ["O", 0.5119, 0.9654, 0.895], ["Al", 0.1015, 0.8307, 0.7962], ["O", 0.5729, 0.0162, 0.718], ["Ge", 0.1341, 0.5915, 0.8823], ["O", 0.3108, 0.415, 0.9212], ["Ge", 0.033, 0.0438, 0.6497], ["O", 0.0057, 0.9941, 0.6143], ["Ge", 0.9648, 0.6402, 0.947], ["Ge", 0.2904, 0.1685, 0.6776], ["O", 0.1628, 0.8213, 0.7619], ["Ge", 0.4155, 0.1778, 0.8481], ["Ge", 0.2978, 0.153, 0.7893], ["Ge", 0.6768, 0.1822, 0.9502], ["O", 0.2703, 0.2259, 0.7159], ["O", 0.4837, 0.4836, 0.9667], ["Ge", 0.1484, 0.3609, 0.7958], ["O", 0.6708, 0.8628, 0.6154], ["Al", 0.4395, 0.2226, 0.7267], ["O", 0.8243, 0.1772, 0.9658], ["Ge", 0.697, 0.5166, 0.9098], ["O", 0.5728, 0.7413, 0.8622], ["Ge", 0.1531, 0.1045, 0.8817], ["Ge", 0.6214, 0.8523, 0.8305], ["Ge", 0.3765, 0.6042, 0.7317], ["Ge", 0.9513, 0.7503, 0.8849], ["Ge", 0.6728, 0.548, 0.6408], ["O", 0.0243, 0.1612, 0.8768], ["O", 0.4191, 0.123, 0.6953], ["O", 0.9298, 0.7308, 0.8096], ["O", 0.2466, 0.7911, 0.809], ["O", 0.2663, 0.4966, 0.6533], ["O", 0.4924, 0.9909, 0.7778], ["O", 0.1596, 0.5755, 0.9185], ["O", 0.4235, 0.517, 0.7583], ["O", 0.3627, 0.1336, 0.7579], ["O", 0.7297, 0.4503, 0.6625], ["O", 0.3292, 0.6553, 0.9656], ["Al", 0.1194, 0.9623, 0.9429], ["O", 0.8096, 0.4853, 0.7782], ["O", 0.0757, 0.7102, 0.8711], ["O", 0.6729, 0.8474, 0.9644], ["O", 0.0137, 0.9832, 0.7468], ["O", 0.5873, 0.2421, 0.8638], ["O", 0.7368, 0.9627, 0.7625], ["O", 0.0142, 0.0002, 0.9653], ["O", 0.1957, 0.2425, 0.7746], ["O", 0.0116, 0.7938, 0.9217], ["O", 0.6156, 0.5526, 0.8066], ["O", 0.0014, 0.2274, 0.7311], ["Ge", 0.3364, 0.8497, 0.6309], ["O", 0.1813, 0.8406, 0.6152], ["Ge", 0.6328, 0.041, 0.7523], ["O", 0.3086, 0.9939, 0.8556], ["Ge", 0.4751, 0.574, 0.7933], ["O", 0.4229, 0.3376, 0.6648], ["O", 0.8655, 0.0155, 0.6606], ["O", 0.6838, 0.3309, 0.6145], ["O", 0.8492, 0.6695, 0.9684], ["O", 0.5212, 0.0274, 0.9642], ["Ge", 0.6429, 0.1353, 0.8822], ["Al", 0.3138, 0.36, 0.6384], ["Al", 0.5092, 0.0168, 0.6838], ["O", 0.3087, 0.716, 0.867], ["O", 0.3367, 0.6979, 0.6147], ["O", 0.6923, 0.6856, 0.6625], ["O", 0.009, 0.5247, 0.9664], ["O", 0.9403, 0.3573, 0.6591], ["O", 0.5272, 0.9443, 0.8387], ["O", 0.6691, 0.3285, 0.9667], ["Ge", 0.7222, 0.0093, 0.6405], ["O", 0.1563, 0.2225, 0.6603], ["O", 0.5085, 0.4996, 0.6181], ["Ge", 0.7671, 0.3222, 0.6469], ["O", 0.207, 0.5033, 0.7163], ["Ge", 0.4053, 0.3458, 0.9407], ["Ge", 0.1193, 0.165, 0.7388], ["Ge", 0.2439, 0.5079, 0.942], ["O", 0.1624, 0.0088, 0.8065], ["O", 0.7717, 0.6188, 0.8779], ["O", 0.0239, 0.5107, 0.6142], ["O", 0.3137, 0.4699, 0.813]]}, "structure_after_r2scan": {"lattice_angstrom": [[9.228, 5.328, 0.0], [-9.228, 5.328, 0.0], [0.0, 0.0, 47.216]], "sites_fractional": [["Si", 0.0043, 0.5017, 0.5795], ["Si", 0.1661, 0.8331, 0.5802], ["Si", 0.0012, 0.9986, 0.5798], ["Si", 0.1611, 0.3296, 0.5784], ["Si", 0.334, 0.6703, 0.5794], ["Si", 0.3303, 0.1729, 0.5822], ["Si", 0.5013, 0.4988, 0.5809], ["Si", 0.6669, 0.8393, 0.5814], ["Si", 0.4963, 0.9995, 0.5795], ["Si", 0.6693, 0.3297, 0.5799], ["Si", 0.8273, 0.6592, 0.5817], ["Si", 0.831, 0.1632, 0.5801], ["C", 0.1673, 0.6679, 0.566], ["C", 0.3309, 0.0038, 0.5676], ["C", 0.1644, 0.1658, 0.5661], ["C", 0.3333, 0.4996, 0.5681], ["C", 0.5007, 0.8347, 0.5664], ["C", 0.5028, 0.3339, 0.5676], ["C", 0.665, 0.6688, 0.5685], ["C", 0.8346, 0.9998, 0.5671], ["C", 0.6653, 0.1634, 0.5668], ["C", 0.8347, 0.4983, 0.5672], ["C", 0.9962, 0.8282, 0.5682], ["C", 0.9962, 0.3315, 0.5666], ["Si", 0.1667, 0.6671, 0.5267], ["Si", 0.3327, 0.0012, 0.5275], ["Si", 0.1662, 0.1661, 0.5268], ["Si", 0.3339, 0.5002, 0.5273], ["Si", 0.5003, 0.8335, 0.527], ["Si", 0.5005, 0.3331, 0.5275], ["Si", 0.6663, 0.6673, 0.5278], ["Si", 0.8335, 1.0, 0.5272], ["Si", 0.6662, 0.1659, 0.527], ["Si", 0.8338, 0.4999, 0.5273], ["Si", 0.9991, 0.8317, 0.5276], ["Si", 0.9987, 0.3325, 0.5268], ["C", 0.1667, 0.5, 0.5139], ["C", 0.3333, 0.8333, 0.5139], ["C", 0.1667, 1.0, 0.5139], ["C", 0.3333, 0.3333, 0.5139], ["C", 0.5, 0.6667, 0.5139], ["C", 0.5, 0.1667, 0.5139], ["C", 0.6667, 0.5, 0.5139], ["C", 0.8333, 0.8333, 0.5139], ["C", 0.6667, 1.0, 0.5139], ["C", 0.8333, 0.3333, 0.5139], ["C", 0.0, 0.6667, 0.5139], ["C", 0.0, 0.1667, 0.5139], ["Si", 0.1667, 0.5, 0.4737], ["Si", 0.3333, 0.8333, 0.4737], ["Si", 0.1667, 1.0, 0.4737], ["Si", 0.3333, 0.3333, 0.4737], ["Si", 0.5, 0.6667, 0.4737], ["Si", 0.5, 0.1667, 0.4737], ["Si", 0.6667, 0.5, 0.4737], ["Si", 0.8333, 0.8333, 0.4737], ["Si", 0.6667, 1.0, 0.4737], ["Si", 0.8333, 0.3333, 0.4737], ["Si", 0.0, 0.6667, 0.4737], ["Si", 0.0, 0.1667, 0.4737], ["C", 0.1667, 0.6667, 0.4604], ["C", 0.3333, 0.0, 0.4604], ["C", 0.1667, 0.1667, 0.4604], ["C", 0.3333, 0.5, 0.4604], ["C", 0.5, 0.8333, 0.4604], ["C", 0.5, 0.3333, 0.4604], ["C", 0.6667, 0.6667, 0.4604], ["C", 0.8333, 0.0, 0.4604], ["C", 0.6667, 0.1667, 0.4604], ["C", 0.8333, 0.5, 0.4604], ["C", 0.0, 0.8333, 0.4604], ["C", 0.0, 0.3333, 0.4604], ["Si", 0.1667, 0.6667, 0.4204], ["Si", 0.3333, 0.0, 0.4204], ["Si", 0.1667, 0.1667, 0.4204], ["Si", 0.3333, 0.5, 0.4204], ["Si", 0.5, 0.8333, 0.4204], ["Si", 0.5, 0.3333, 0.4204], ["Si", 0.6667, 0.6667, 0.4204], ["Si", 0.8333, 0.0, 0.4204], ["Si", 0.6667, 0.1667, 0.4204], ["Si", 0.8333, 0.5, 0.4204], ["Si", 0.0, 0.8333, 0.4204], ["Si", 0.0, 0.3333, 0.4204], ["C", 1.0, 0.5, 0.4072], ["C", 0.1667, 0.8333, 0.4072], ["C", 0.0, 0.0, 0.4072], ["C", 0.1667, 0.3333, 0.4072], ["C", 0.3333, 0.6667, 0.4072], ["C", 0.3333, 0.1667, 0.4072], ["C", 0.5, 0.5, 0.4072], ["C", 0.6667, 0.8333, 0.4072], ["C", 0.5, 1.0, 0.4072], ["C", 0.6667, 0.3333, 0.4072], ["C", 0.8333, 0.6667, 0.4072], ["C", 0.8333, 0.1667, 0.4072], ["Si", 1.0, 0.5, 0.3671], ["Si", 0.1667, 0.8333, 0.3671], ["Si", 0.0, 0.0, 0.3671], ["Si", 0.1667, 0.3333, 0.3671], ["Si", 0.3333, 0.6667, 0.3671], ["Si", 0.3333, 0.1667, 0.3671], ["Si", 0.5, 0.5, 0.3671], ["Si", 0.6667, 0.8333, 0.3671], ["Si", 0.5, 1.0, 0.3671], ["Si", 0.6667, 0.3333, 0.3671], ["Si", 0.8333, 0.6667, 0.3671], ["Si", 0.8333, 0.1667, 0.3671], ["C", 0.1667, 0.6667, 0.3537], ["C", 0.3333, 0.0, 0.3537], ["C", 0.1667, 0.1667, 0.3537], ["C", 0.3333, 0.5, 0.3537], ["C", 0.5, 0.8333, 0.3537], ["C", 0.5, 0.3333, 0.3537], ["C", 0.6667, 0.6667, 0.3537], ["C", 0.8333, 0.0, 0.3537], ["C", 0.6667, 0.1667, 0.3537], ["C", 0.8333, 0.5, 0.3537], ["C", 0.0, 0.8333, 0.3537], ["C", 0.0, 0.3333, 0.3537], ["H", 0.1667, 0.6667, 0.3311], ["H", 0.3333, 0.0, 0.3311], ["H", 0.1667, 0.1667, 0.3311], ["H", 0.3333, 0.5, 0.3311], ["H", 0.5, 0.8333, 0.3311], ["H", 0.5, 0.3333, 0.3311], ["H", 0.6667, 0.6667, 0.3311], ["H", 0.8333, 0.0, 0.3311], ["H", 0.6667, 0.1667, 0.3311], ["H", 0.8333, 0.5, 0.3311], ["H", 0.0, 0.8333, 0.3311], ["H", 0.0, 0.3333, 0.3311], ["Si", 0.0008, 0.5022, 0.0015], ["Si", 0.1656, 0.8329, 0.0002], ["Si", 0.0021, 0.9987, 0.9989], ["Si", 0.1647, 0.3362, 0.0005], ["Si", 0.3324, 0.6629, 0.9999], ["Si", 0.3343, 0.1709, 0.9994], ["Si", 0.4981, 0.4963, 0.0009], ["Si", 0.668, 0.833, 0.9988], ["Si", 0.5023, 0.0021, 0.9992], ["Si", 0.6679, 0.3322, 0.0013], ["Si", 0.8357, 0.6664, 0.0022], ["Si", 0.8336, 0.1672, 0.0004], ["C", 0.1689, 0.6684, 0.0135], ["C", 0.334, 0.0019, 0.0117], ["C", 0.1669, 0.1686, 0.0125], ["C", 0.3335, 0.4994, 0.014], ["C", 0.5, 0.8331, 0.0117], ["C", 0.501, 0.3323, 0.0136], ["C", 0.666, 0.666, 0.0126], ["C", 0.8349, 0.9997, 0.0121], ["C", 0.6668, 0.1655, 0.0141], ["C", 0.833, 0.4986, 0.0144], ["C", 0.0014, 0.8343, 0.0143], ["C", 0.9987, 0.334, 0.0136], ["Si", 0.1672, 0.6672, 0.0534], ["Si", 0.3334, 0.0005, 0.0528], ["Si", 0.1667, 0.1669, 0.0529], ["Si", 0.3332, 0.4998, 0.0536], ["Si", 0.5, 0.8334, 0.0527], ["Si", 0.4998, 0.3327, 0.0535], ["Si", 0.6663, 0.6668, 0.0532], ["Si", 0.8337, 0.9997, 0.0528], ["Si", 0.6666, 0.1662, 0.0536], ["Si", 0.8332, 0.4993, 0.0539], ["Si", 0.0005, 0.8339, 0.0536], ["Si", 0.9995, 0.3333, 0.0535], ["C", 0.1667, 0.5, 0.0665], ["C", 0.3333, 0.8333, 0.0665], ["C", 0.1667, 1.0, 0.0665], ["C", 0.3333, 0.3333, 0.0665], ["C", 0.5, 0.6667, 0.0665], ["C", 0.5, 0.1667, 0.0665], ["C", 0.6667, 0.5, 0.0665], ["C", 0.8333, 0.8333, 0.0665], ["C", 0.6667, 1.0, 0.0665], ["C", 0.8333, 0.3333, 0.0665], ["C", 0.0, 0.6667, 0.0665], ["C", 0.0, 0.1667, 0.0665], ["Si", 0.1667, 0.5, 0.1067], ["Si", 0.3333, 0.8333, 0.1067], ["Si", 0.1667, 1.0, 0.1067], ["Si", 0.3333, 0.3333, 0.1067], ["Si", 0.5, 0.6667, 0.1067], ["Si", 0.5, 0.1667, 0.1067], ["Si", 0.6667, 0.5, 0.1067], ["Si", 0.8333, 0.8333, 0.1067], ["Si", 0.6667, 1.0, 0.1067], ["Si", 0.8333, 0.3333, 0.1067], ["Si", 0.0, 0.6667, 0.1067], ["Si", 0.0, 0.1667, 0.1067], ["C", 0.1667, 0.6667, 0.12], ["C", 0.3333, 0.0, 0.12], ["C", 0.1667, 0.1667, 0.12], ["C", 0.3333, 0.5, 0.12], ["C", 0.5, 0.8333, 0.12], ["C", 0.5, 0.3333, 0.12], ["C", 0.6667, 0.6667, 0.12], ["C", 0.8333, 0.0, 0.12], ["C", 0.6667, 0.1667, 0.12], ["C", 0.8333, 0.5, 0.12], ["C", 0.0, 0.8333, 0.12], ["C", 0.0, 0.3333, 0.12], ["Si", 0.1667, 0.6667, 0.16], ["Si", 0.3333, 0.0, 0.16], ["Si", 0.1667, 0.1667, 0.16], ["Si", 0.3333, 0.5, 0.16], ["Si", 0.5, 0.8333, 0.16], ["Si", 0.5, 0.3333, 0.16], ["Si", 0.6667, 0.6667, 0.16], ["Si", 0.8333, 0.0, 0.16], ["Si", 0.6667, 0.1667, 0.16], ["Si", 0.8333, 0.5, 0.16], ["Si", 0.0, 0.8333, 0.16], ["Si", 0.0, 0.3333, 0.16], ["C", 1.0, 0.5, 0.1732], ["C", 0.1667, 0.8333, 0.1732], ["C", 0.0, 0.0, 0.1732], ["C", 0.1667, 0.3333, 0.1732], ["C", 0.3333, 0.6667, 0.1732], ["C", 0.3333, 0.1667, 0.1732], ["C", 0.5, 0.5, 0.1732], ["C", 0.6667, 0.8333, 0.1732], ["C", 0.5, 1.0, 0.1732], ["C", 0.6667, 0.3333, 0.1732], ["C", 0.8333, 0.6667, 0.1732], ["C", 0.8333, 0.1667, 0.1732], ["Si", 1.0, 0.5, 0.2133], ["Si", 0.1667, 0.8333, 0.2133], ["Si", 0.0, 0.0, 0.2133], ["Si", 0.1667, 0.3333, 0.2133], ["Si", 0.3333, 0.6667, 0.2133], ["Si", 0.3333, 0.1667, 0.2133], ["Si", 0.5, 0.5, 0.2133], ["Si", 0.6667, 0.8333, 0.2133], ["Si", 0.5, 1.0, 0.2133], ["Si", 0.6667, 0.3333, 0.2133], ["Si", 0.8333, 0.6667, 0.2133], ["Si", 0.8333, 0.1667, 0.2133], ["C", 0.1667, 0.6667, 0.2267], ["C", 0.3333, 0.0, 0.2267], ["C", 0.1667, 0.1667, 0.2267], ["C", 0.3333, 0.5, 0.2267], ["C", 0.5, 0.8333, 0.2267], ["C", 0.5, 0.3333, 0.2267], ["C", 0.6667, 0.6667, 0.2267], ["C", 0.8333, 0.0, 0.2267], ["C", 0.6667, 0.1667, 0.2267], ["C", 0.8333, 0.5, 0.2267], ["C", 0.0, 0.8333, 0.2267], ["C", 0.0, 0.3333, 0.2267], ["H", 0.1667, 0.6667, 0.2493], ["H", 0.3333, 0.0, 0.2493], ["H", 0.1667, 0.1667, 0.2493], ["H", 0.3333, 0.5, 0.2493], ["H", 0.5, 0.8333, 0.2493], ["H", 0.5, 0.3333, 0.2493], ["H", 0.6667, 0.6667, 0.2493], ["H", 0.8333, 0.0, 0.2493], ["H", 0.6667, 0.1667, 0.2493], ["H", 0.8333, 0.5, 0.2493], ["H", 0.0, 0.8333, 0.2493], ["H", 0.0, 0.3333, 0.2493], ["O", 0.904, 0.3759, 0.7242], ["O", 0.8036, 0.8183, 0.705], ["O", 0.335, 0.179, 0.9635], ["O", 0.6114, 0.8868, 0.6724], ["O", 0.8502, 0.496, 0.9207], ["O", 0.6825, 0.6272, 0.9285], ["Ge", 0.7587, 0.3223, 0.7485], ["O", 0.2989, 0.1939, 0.8609], ["O", 0.4858, 0.9889, 0.6143], ["Ge", 0.7783, 0.5729, 0.7865], ["Al", 0.8498, 0.9615, 0.8724], ["O", 0.1574, 0.9852, 0.6667], ["Al", 0.3346, 0.8163, 0.8399], ["O", 0.5064, 0.6275, 0.7062], ["O", 0.7571, 0.6672, 0.7582], ["O", 0.3718, 0.7021, 0.7481], ["Ge", 0.1019, 0.4327, 0.6379], ["O", 0.9934, 0.895, 0.8731], ["O", 0.7973, 0.8957, 0.8377], ["O", 0.472, 0.6959, 0.9185], ["Ge", 0.4803, 0.7623, 0.8844], ["O", 0.7035, 0.2, 0.9145], ["O", 0.6001, 0.3003, 0.7352], ["Al", 0.9739, 0.2341, 0.8529], ["O", 0.6699, 0.1238, 0.6589], ["O", 0.539, 0.7031, 0.8], ["O", 0.5281, 0.3364, 0.9154], ["O", 0.8221, 0.1585, 0.6153], ["O", 0.7601, 0.8972, 0.9047], ["Ge", 0.3075, 0.7786, 0.7718], ["O", 0.1531, 0.8286, 0.965], ["O", 0.0391, 0.4072, 0.8632], ["O", 0.1573, 0.349, 0.9661], ["O", 0.3178, 0.2016, 0.6153], ["O", 0.7422, 0.1642, 0.7639], ["Ge", 0.8182, 0.8322, 0.7412], ["O", 0.0994, 0.3967, 0.7695], ["O", 0.4341, 0.1891, 0.8108], ["O", 0.7927, 0.111, 0.8655], ["O", 0.8031, 0.6274, 0.6156], ["O", 0.0162, 0.2144, 0.8187], ["Ge", 0.0468, 0.3514, 0.7333], ["O", 0.2032, 0.0652, 0.9151], ["Ge", 0.6448, 0.7499, 0.6848], ["Ge", 0.6546, 0.7714, 0.9302], ["O", 0.1513, 0.3268, 0.6132], ["O", 0.3532, 0.8542, 0.6654], ["O", 0.5129, 0.9354, 0.8937], ["Al", 0.0881, 0.7739, 0.7972], ["O", 0.5334, 0.0095, 0.7211], ["Ge", 0.1291, 0.5589, 0.8824], ["O", 0.3095, 0.3989, 0.9214], ["Ge", 0.0467, 0.0405, 0.6488], ["O", 0.0034, 0.9908, 0.614], ["Ge", 0.957, 0.6234, 0.9473], ["Ge", 0.3078, 0.1663, 0.6754], ["O", 0.1413, 0.7562, 0.7626], ["Ge", 0.4113, 0.1326, 0.8463], ["Ge", 0.2899, 0.0928, 0.7873], ["Ge", 0.6754, 0.1745, 0.9505], ["O", 0.2789, 0.1791, 0.7152], ["O", 0.4837, 0.4798, 0.9664], ["Ge", 0.1472, 0.3078, 0.7942], ["O", 0.6686, 0.8617, 0.616], ["Al", 0.447, 0.1394, 0.7253], ["O", 0.8245, 0.1728, 0.9656], ["Ge", 0.6921, 0.496, 0.9092], ["O", 0.5581, 0.6862, 0.863], ["Ge", 0.1522, 0.0757, 0.8813], ["Ge", 0.6154, 0.7949, 0.8313], ["Ge", 0.372, 0.5597, 0.7304], ["Ge", 0.9499, 0.7215, 0.8852], ["Ge", 0.6591, 0.5156, 0.6397], ["O", 0.0247, 0.1331, 0.8761], ["O", 0.4353, 0.1113, 0.6882], ["O", 0.9147, 0.6793, 0.8097], ["O", 0.2356, 0.7358, 0.8093], ["O", 0.2669, 0.4911, 0.6533], ["O", 0.4768, 0.9318, 0.7789], ["O", 0.1506, 0.5461, 0.9185], ["O", 0.4174, 0.4707, 0.7565], ["O", 0.3354, 0.0568, 0.7551], ["O", 0.7345, 0.4362, 0.6624], ["O", 0.3267, 0.6476, 0.9652], ["Al", 0.1169, 0.9459, 0.9432], ["O", 0.8273, 0.4484, 0.7757], ["O", 0.068, 0.6745, 0.8707], ["O", 0.6732, 0.8376, 0.9641], ["O", 0.0079, 0.9325, 0.7471], ["O", 0.5829, 0.2044, 0.8622], ["O", 0.7049, 0.8942, 0.7541], ["O", 0.0148, 0.9918, 0.9647], ["O", 0.1947, 0.1888, 0.7735], ["O", 0.0131, 0.7732, 0.9215], ["O", 0.6069, 0.4844, 0.8028], ["O", 0.0048, 0.1708, 0.7288], ["Ge", 0.3314, 0.8368, 0.6299], ["O", 0.1775, 0.8321, 0.615], ["Ge", 0.6141, 0.991, 0.7527], ["O", 0.3083, 0.9502, 0.8541], ["Ge", 0.4734, 0.5208, 0.7914], ["O", 0.436, 0.3423, 0.6632], ["O", 0.8787, 0.0098, 0.6609], ["O", 0.6751, 0.323, 0.6149], ["O", 0.8475, 0.6632, 0.9681], ["O", 0.5195, 0.021, 0.9641], ["Ge", 0.6438, 0.107, 0.8824], ["Al", 0.3172, 0.3575, 0.6373], ["Al", 0.5122, 0.9918, 0.6813], ["O", 0.3042, 0.6806, 0.8676], ["O", 0.3325, 0.6866, 0.6139], ["O", 0.6678, 0.6607, 0.6577], ["O", 0.0068, 0.515, 0.9665], ["O", 0.9432, 0.3465, 0.6587], ["O", 0.5209, 0.8873, 0.8382], ["O", 0.6677, 0.3223, 0.9662], ["Ge", 0.7361, 0.0055, 0.6411], ["O", 0.169, 0.218, 0.6607], ["O", 0.4991, 0.487, 0.6167], ["Ge", 0.7709, 0.3096, 0.6455], ["O", 0.2056, 0.4536, 0.7143], ["Ge", 0.4076, 0.3368, 0.9415], ["Ge", 0.1252, 0.1108, 0.7369], ["Ge", 0.248, 0.4969, 0.9424], ["O", 0.1556, 0.9543, 0.8061], ["O", 0.7699, 0.5923, 0.8771], ["O", 0.0199, 0.5022, 0.6143], ["O", 0.3122, 0.4204, 0.8111]]}, "definitions": "The barrier for holes is the channel's valence edge less the insulator's, and that for electrons is the insulator's conduction edge less the channel's. By our own rule, the glass's valence edge passes over one filled level for every 20 anions, which in oxides usually puts it 0.2 to 0.7 eV under the highest, and with nitrogen can put it further. Its conduction edge passes over up to as many empty levels that are spread over fewer than ten atoms.", "run_times": ["r²SCAN and HSE06 on the channel's crystal (8 atoms): 8 s on 16 vCPUs (Intel Xeon).", "melt, quench and vibrations of the glass with PET-MAD, 6 runs (116 atoms): 2,200 to 2,791 s each on 4 vCPUs (AMD EPYC).", "r²SCAN relaxation of the glass in the DFT code, 6 runs (116 atoms): 243 to 450 s each on 16 vCPUs (Intel Xeon).", "levels of the glass in the DFT code, once with HSE06 and twice with dielectric-dependent PBE0, 6 runs (116 atoms): 543 to 1,738 s each on 16 vCPUs (Intel Xeon).", "melt and quench of the insulator on the channel with PET-MAD, 10 runs (296 atoms): 843 to 3,537 s each on 16 vCPUs (AMD EPYC, Intel Xeon).", "r²SCAN relaxation of the stack in the DFT code, 10 runs (392 atoms): 202 to 500 s each on 16 vCPUs (Intel Xeon)."]}